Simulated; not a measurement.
{"material": "amorphous TiO₂", "defect": "Mg in place of Ti", "method": "These results are calculated by density functional theory, in the hybrid HSE06 unless a key names another functional. The film is modelled by 6 periodic cells, with no surface, which were chosen from 8 for a low energy and a wide gap. First the learned potential PET-MAD-S 1.6 quenched them from the melt at about 50 K/ps, with springs to keep hot anions from pairing. r²SCAN then aged each by keeping whichever of over 100 local disturbances lowered it, and r²SCAN+rVV10 relaxed it to zero stress. Plain r²SCAN then relaxed its atoms once more. Each site is a random Ti atom of a cell. The film only relaxes about the defect, and isn't melted or annealed with it, so an impurity that was there during growth may be bonded otherwise. Our plane-wave PAW DFT code relaxed each charge at fixed volume and spin, first in r²SCAN (500 eV) from distorted starts and from the neighbouring charges' structures, and then in HSE06 (450 eV) from the best of those, at Γ. Spin–orbit coupling and zero-point motion are left out. Charged cells have Kumagai and Oba's correction, and vertical levels that of Gake et al., both in our own code, with the film's dielectric constants from perturbation theory in r²SCAN, at Γ in one to three of its cells.", "known_error": "In our tests, mostly on vacancies, H and main-group guests in oxides and nitrides, a site's thermodynamic level in HSE06 moved by 0.05 eV in VASP at the same structures (root mean square), by 0.2 in a cell four times as large, and by 0.2 with 60% more starts, which moved a mean of six sites by 0.1. Most hardly moved, and a few by 1 eV or more. Those starts moved HSE06's vertical levels by 0.4 eV, and formation energies in both HSE06 and r²SCAN by 0.2, apart from two sites in Si₃N₄. Where we compared them, HSE06's gaps of such cells lay from about 1.5 eV under measured ones (SiO₂ and AlN) to about 1 over (Nb₂O₅), so whether a level near an edge is in a real film's gap isn't settled.", "check_against_measurements": "In HSE06, eleven vertical levels in amorphous oxides were 0.9 eV from measured absorption, photoemission and detrapping energies (root mean square), which misses our bar of 0.6, though an absorption also has the attraction that these leave out. The error in a change was 1.2 eV, against 2.1 for predicting none. HSE06's thermodynamic levels in two silicate glasses failed against redox potentials in melts: under 80% of pairs were in order, and changes were worse than predicting none. A melt compensates each charge and these cells don't, and the errors follow the defect's charge, by about 1 eV for each unit.", "definitions": "A level is the Fermi level at which two relaxed charges are equal in energy, whatever barrier lies between them. A vertical level keeps the atoms of its first charge, and has no attraction between electron and hole. Each method's edges are its own highest filled and lowest empty levels of the same cell with nothing added. They can be tail states, and they and the film's own traps can lie on the miscoordinated atoms that a fast quench leaves. U is the level at which a charge gains an electron less that at which it loses one. It is given only at sites where every carrier is on or beside the defect, and the spin on the Mg changes in both steps with no bond between anions made or broken, so its mean needn't be the difference of the mean levels. A carrier counts as spread if under about half of it lies in a sphere of 15 atoms' volume. So small a cell can't hold a shallow, hydrogen-like state. A state with no unpaired electron is spin-restricted. Each method has its own state of each charge, which is the lowest that it found, except that one with a spread carrier has to be 0.7 eV lower to count, and one with a carrier trapped elsewhere 0.5 eV. Charges that weren't tried can be lower, as the film itself can trap further carriers. A bond is any contact within 0.45 Å of the covalent radii's sum that no third atom bridges at over 80°. Formation energies have the Fermi level at the method's own valence edge, and exchange atoms with hcp Mg and ω-Ti. They leave out what the glass itself gained, where undoing the defect shows a gain. If the Mg held all the change, its formal valence would be the charge plus 4.", "charges_tried": ["0", "−1", "−2"], "sites": 6, "levels": [{"charges": "0/−1", "above_valence_edge_in_hse06_ev": {"mean": 2.35, "standard_deviation": 0.24, "sites": 6}, "below_conduction_edge_in_hse06_ev": {"mean": 1.89, "standard_deviation": 0.26, "sites": 6}, "above_valence_edge_by_site_in_hse06_ev": [2.13, 2.36, 2.08, 2.43, 2.74, 2.38], "above_valence_edge_where_all_carriers_are_on_or_beside_the_defect_in_hse06_ev": {"mean": 2.4, "standard_deviation": 0.27, "sites": 4}, "above_valence_edge_in_r2scan_ev": {"mean": 1.39, "standard_deviation": 0.25, "sites": 6}, "notes_on_hse06": ["At 4 of the 6 sites the spin changes on the atoms beside the Mg, and hardly on the Mg itself.", "At 2 of the 6 sites a carrier lies mainly on the film's atoms beyond the defect's first neighbours at charge 0 and −1, in a trap that the film has anyway or that the defect made."]}, {"charges": "−1/−2", "above_valence_edge_in_hse06_ev": {"mean": 1.34, "standard_deviation": 0.08, "sites": 6}, "below_conduction_edge_in_hse06_ev": {"mean": 2.9, "standard_deviation": 0.08, "sites": 6}, "above_valence_edge_by_site_in_hse06_ev": [1.34, 1.3, 1.44, 1.22, 1.43, 1.3], "above_valence_edge_where_all_carriers_are_on_or_beside_the_defect_in_hse06_ev": {"mean": 1.35, "standard_deviation": 0.1, "sites": 4}, "above_valence_edge_in_r2scan_ev": {"mean": 0.63, "standard_deviation": 0.12, "sites": 6}, "notes_on_hse06": ["At 4 of the 6 sites the spin changes on the atoms beside the Mg, and hardly on the Mg itself.", "At 2 of the 6 sites a carrier lies mainly on the film's atoms beyond the defect's first neighbours at charge −1, in a trap that the film has anyway or that the defect made."]}, {"charges": "0/−2", "above_valence_edge_in_hse06_ev": {"mean": 1.85, "standard_deviation": 0.12, "sites": 6}, "below_conduction_edge_in_hse06_ev": {"mean": 2.4, "standard_deviation": 0.15, "sites": 6}, "above_valence_edge_by_site_in_hse06_ev": [1.74, 1.83, 1.76, 1.83, 2.08, 1.84], "above_valence_edge_where_all_carriers_are_on_or_beside_the_defect_in_hse06_ev": {"mean": 1.88, "standard_deviation": 0.14, "sites": 4}, "above_valence_edge_in_r2scan_ev": {"mean": 1.01, "standard_deviation": 0.11, "sites": 6}, "notes_on_hse06": ["At 2 of the 6 sites a carrier lies mainly on the film's atoms beyond the defect's first neighbours at charge 0, in a trap that the film has anyway or that the defect made."]}], "vertical_levels": [{"from_charge": "−1", "to_charge": "−2", "above_valence_edge_in_hse06_ev": {"mean": 3.17, "standard_deviation": 0.15, "sites": 4}, "below_conduction_edge_in_hse06_ev": {"mean": 1.08, "standard_deviation": 0.16, "sites": 4}, "above_valence_edge_by_site_in_hse06_ev": [null, 3.32, 3.06, 3.02, 3.29, null], "notes_on_hse06": ["At 2 of the 6 sites there is no value, as a carrier lay away from the defect, the orbital nearest the gap wasn't the defect's, the changed state wasn't found on it, or a calculation failed. The mean leaves such sites out."]}], "states_in_hse06": [{"charge": "0", "sites_by_where_its_carriers_lie": {"on or beside the defect": 4, "some trapped elsewhere in the film": 2}, "sites_where_it_is_the_lowest_of_the_charges_tried_somewhere_in_the_gap": 6, "sites_by_unpaired_electrons": {"0": 6}, "sites_with_a_new_bond_between_anions": {"O–O": 6}, "the_guests_spin_and_bonds_are_of": "the 4 of these sites with no carrier elsewhere", "bonds_of_the_added_Mg": {"O": {"mean_number": 5.2, "mean_length_angstrom": 2.04}}, "formation_energy_in_r2scan_ev": {"mean": 4.62, "standard_deviation": 0.22, "sites": 6}}, {"charge": "−1", "sites_by_where_its_carriers_lie": {"on or beside the defect": 4, "some trapped elsewhere in the film": 2}, "sites_where_it_is_the_lowest_of_the_charges_tried_somewhere_in_the_gap": 0, "sites_by_unpaired_electrons": {"1": 6}, "sites_by_element_with_most_spin": {"O": 6}, "the_guests_spin_and_bonds_are_of": "the 4 of these sites with no carrier elsewhere", "spin_on_the_added_Mg_where_the_state_has_unpaired_electrons": {"mean": 0.0, "standard_deviation": 0.0, "sites": 4}, "bonds_of_the_added_Mg": {"O": {"mean_number": 5.8, "mean_length_angstrom": 2.06}}, "formation_energy_in_r2scan_ev": {"mean": 6.01, "standard_deviation": 0.24, "sites": 6}}, {"charge": "−2", "sites_where_it_is_the_lowest_of_the_charges_tried_somewhere_in_the_gap": 6, "sites_by_unpaired_electrons": {"0": 6}, "bonds_of_the_added_Mg": {"O": {"mean_number": 5.7, "mean_length_angstrom": 2.05}}, "formation_energy_in_r2scan_ev": {"mean": 6.64, "standard_deviation": 0.23, "sites": 6}}], "film": {"cells": 6, "atoms_in_a_cell": {"O": 72, "Ti": 36}, "atoms_of_all_its_cells_by_number_of_bonds_in_r2scan": {"O": {"2": 92, "3": 292, "4": 48}, "Ti": {"4": 3, "5": 57, "6": 137, "7": 19}}, "density_in_r2scan_rvv10_g_per_cm3": 3.85, "static_dielectric_constant_in_r2scan": 33.0, "electronic_dielectric_constant_in_r2scan": 5.6, "gap_in_hse06_ev": 4.24, "gap_in_r2scan_ev": 2.98, "cells_found_to_trap_one_hole_stably_with_nothing_added_in_hse06": "6 of 6", "level_of_that_hole_above_valence_edge_in_hse06_ev": {"mean": 1.12, "standard_deviation": 0.08, "sites": 6}, "cells_found_to_trap_one_electron_stably_with_nothing_added_in_hse06": "6 of 6", "level_of_that_electron_above_valence_edge_in_hse06_ev": {"mean": 3.54, "standard_deviation": 0.08, "sites": 6}}, "run_times": ["a batch of r²SCAN relaxations in our DFT code, 80 runs (108 atoms): 12 to 585 s each on 16 vCPUs (AMD EPYC, Intel Xeon).", "a batch of HSE06 relaxations in our DFT code, 44 runs (108 atoms): 38 to 1,222 s each on 16 vCPUs (AMD EPYC, Intel Xeon).", "a batch of HSE06 single points in our DFT code, 4 runs (108 atoms): 25 to 44 s each on 16 vCPUs (AMD EPYC)."]}